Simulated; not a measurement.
{"formula": "Ba2Mn2AlF11", "space_group": "P3_2", "property": "electric field gradients and quadrupole couplings", "method": {"name": "r²SCAN+U (U = 1.7 eV on Mn)", "program": "dft", "known_error": "In our tests on 74 crystals, none a known magnet or with a U, 83 quadrupole couplings lay typically 10% from the measured ones, but small ones can be far off, and in four salts with nearly degenerate d orbitals Fe's Mössbauer splittings were mostly 1.6 to 3 times too large."}, "notes": ["The gradients are for atoms at rest. Vzz is the tensor's principal value of largest size. A coupling is the size of eQVzz/h, for the isotope's tabulated quadrupole moment Q (Stone, IAEA, INDC(NDS)-0833, 2021). A site's number counts its element's sites in the structure's order.", "The gradients are those of the magnetic state, whose order, uneven filling of the orbitals or slight distortion can give a site a gradient or an asymmetry that the structure's symmetry forbids. Where it makes a site's atoms differ, the largest is given. An NQR line leaves out the hyperfine field of that order, which would split it.", "The remaining notes are on the crystal's structure and ground state.", "In our tests on five chlorides and bromides, the gap in r²SCAN with a U was up to 1.5 eV too narrow. We have tested no fluoride, whose gap may be several eV too narrow.", "r²SCAN+U can choose the wrong magnetic order, or give one to a crystal that really has none."], "caution": "Some of these results are doubtful; see the notes after them.", "structure": {"cell": {"a": 7.361, "c": 14.521}, "sites": [["Ba", "3a", 0.0008, 0.1445, 0], ["Ba", "3a", 0.144, 0.5008, 0.5309], ["Mn", "3a", 0.0458, 0.7079, 0.1116], ["Mn", "3a", 0.4391, 0.1338, 0.6057], ["Al", "3a", 0.5018, 0.1758, 0.1279], ["F", "3a", 0.0078, 0.7613, 0.9737], ["F", "3a", -0.0161, 0.6161, 0.2492], ["F", "3a", 0.0831, 0.4274, 0.85], ["F", "3a", 0.1256, 0.0269, 0.8111], ["F", "3a", 0.1638, 0.3672, 0.3029], ["F", "3a", 0.1661, 0.5218, 0.0817], ["F", "3a", 0.2916, 0.2306, 0.1343], ["F", "3a", 0.4086, 0.0444, 0.0232], ["F", "3a", 0.419, 0.2645, 0.4664], ["F", "3a", 0.5543, 0.2242, 0.749], ["F", "3a", 0.564, 0.2767, 0.2447]], "relaxed_in": "r²SCAN+U (U = 1.7 eV on Mn)", "starting_structure": "a calculated one from the Materials Project"}, "values": {"sites": {"Ba1": {"Vzz_1e21_V_per_m2": -8.74, "asymmetry": 0.7, "isotope": "137Ba", "quadrupole_coupling_size_MHz": 49.9, "highest_NQR_line_MHz": 26.9}, "Ba2": {"Vzz_1e21_V_per_m2": -8.86, "asymmetry": 0.58, "isotope": "137Ba", "quadrupole_coupling_size_MHz": 50.6, "highest_NQR_line_MHz": 26.7}, "Mn1": {"Vzz_1e21_V_per_m2": 8.92, "asymmetry": 0.44, "isotope": "55Mn", "quadrupole_coupling_size_MHz": 71.2, "highest_NQR_line_MHz": 20.6}, "Mn2": {"Vzz_1e21_V_per_m2": 6.78, "asymmetry": 0.24, "isotope": "55Mn", "quadrupole_coupling_size_MHz": 54.1, "highest_NQR_line_MHz": 16.1}, "Al": {"Vzz_1e21_V_per_m2": 1.49, "asymmetry": 0.39, "Vzz_axis": "towards a neighbouring F", "isotope": "27Al", "quadrupole_coupling_size_MHz": 5.27, "highest_NQR_line_MHz": 1.54}, "F1": {"Vzz_1e21_V_per_m2": -2.72, "asymmetry": 0.82}, "F2": {"Vzz_1e21_V_per_m2": -5.0, "asymmetry": 0.37}, "F3": {"Vzz_1e21_V_per_m2": 4.32, "asymmetry": 0.62}, "F4": {"Vzz_1e21_V_per_m2": 3.09, "asymmetry": 0.24}, "F5": {"Vzz_1e21_V_per_m2": 3.66, "asymmetry": 0.19}, "F6": {"Vzz_1e21_V_per_m2": 3.36, "asymmetry": 0.39}, "F7": {"Vzz_1e21_V_per_m2": 5.27, "asymmetry": 0.12}, "F8": {"Vzz_1e21_V_per_m2": 6.87, "asymmetry": 0.08}, "F9": {"Vzz_1e21_V_per_m2": 5.11, "asymmetry": 0.88}, "F10": {"Vzz_1e21_V_per_m2": 6.13, "asymmetry": 0.43}, "F11": {"Vzz_1e21_V_per_m2": -4.09, "asymmetry": 0.95}}}, "ground_state": {"method": "r²SCAN+U", "program": "dft", "energy_above_hull_meV_per_atom": 33, "magnetic_order": "ferrimagnetic"}, "notes_on_the_results": {"notes": ["By Löwdin's projections, Al's p orbital along the axis of Vzz holds 0.38 electrons, and the two across it 0.39 each on average. These counts move charge from anions to cations, so they compare only between sites with like neighbours, and to about 0.03 electron. In our tests an imbalance of under 0.2 electron followed the gradient poorly.", "Where the asymmetry is near 1, Vzz's sign and axis say little.", "The remaining notes are on the crystal's structure and ground state.", "Its opposed Mn moments are equal, as in an antiferromagnet, and it counts as ferrimagnetic only because no symmetry relates their sites."]}, "run_times": {"this_property": ["r²SCAN+U single point with electric field gradients (48 atoms, 72 k-points, spin-polarised): 2.3 min on 16 vCPUs (AMD EPYC).", "r²SCAN+U single point (48 atoms, 72 k-points, spin-polarised): 2.2 min on 16 vCPUs (AMD EPYC).", "Together these used 73 vCPU-minutes."]}}